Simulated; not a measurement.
{"formula": "RbMgPuSe3", "space_group": "Cmcm", "property": "orbital make-up of the electronic states", "method": {"name": "r²SCAN+rVV10, with Löwdin's projections of the states", "program": "our DFT code", "known_error": "In our tests on 61 crystals, our DFT code and VASP agreed within 0.05 eV on a centre and 1 point on a share nine times in ten, but another choice of orbitals often changes a share by 10 to 60% of itself, and typically moves a centre by 0.1 eV, or by 0.3 for an early metal's d and 0.7 for a metal's p."}, "notes": ["Our DFT code projects the states on free atoms' orbitals, made orthogonal by Löwdin's method, and our own script averages over energy, so counts and shares are approximate.", "A shell's centre is the mean energy of the middle 80% of its filled states, over all its element's atoms, and its marks are the means around their 10% and 90% points. Its count includes its share of the bonds, so a formally empty shell has one too.", "Energies are from the valence-band top, and states are counted down to −12 eV, or −17 for Rb 4p, Pu 6d and Se 4p. A shell may have gaps between its marks, so its centre is a mean and needn't be a level. Weight in a distant band can pull a mark far out, and the centre too.", "In reality the 5f states of Pu are much changed by spin–orbit coupling and by correlation, which are left out, so their figures are only a rough guide.", "The shares of the highest filled and the lowest empty state are means over any states that are degenerate with them. Those within 0.3 eV can differ, since a flatter band nearby can outweigh that state.", "The rest of the states lies in shells that aren't named, such as most elements' outer s, or in no orbital, as between the atoms. Most metals' empty p shells aren't projected on, so their neighbours' counts and shares take in part of that weight.", "The d shell of Pu is wide enough to take in part of the neighbours' states, so its weight in the filled states can be too high.", "These states are calculated without spin–orbit coupling, which would split Rb 4p and Se 4p.", "The remaining notes are on the crystal's structure and ground state.", "A partly filled 5f shell has several states in r²SCAN, and a calculation can end in one that is up to 0.1 eV per atom above the lowest, with another gap and another ranking of the magnetic orders.", "r²SCAN puts the filled 5f levels of plutonium too high and the empty ones too low, so the real gap may be much wider than r²SCAN's.", "With spin–orbit coupling a gap in r²SCAN+rVV10 is usually too narrow, so it needn't be nearer the real one than the gap without.", "r²SCAN+rVV10 can choose the wrong magnetic order, or give one to a crystal that really has none."], "caution": "The crystal's structure or ground state is in some doubt; see the notes after the results.", "values": {"filled_shells": {"Rb 4p": {"electrons_per_atom": 6.0, "centre_eV": -11.09, "lower_mark_eV": -11.2, "upper_mark_eV": -11.0}, "Pu 6d": {"electrons_per_atom": 2.1, "centre_eV": null, "lower_mark_eV": null, "upper_mark_eV": -1.9}, "Pu 5f": {"electrons_per_atom": 5.3, "centre_eV": -0.53, "lower_mark_eV": -1.8, "upper_mark_eV": 0.0}, "Se 4p": {"electrons_per_atom": 4.9, "centre_eV": -2.34, "lower_mark_eV": -3.7, "upper_mark_eV": -1.3}}, "shares_within_0.3_eV_of_the_valence_band_top_percent": {"Pu 5f": 90, "Se 4p": 9, "Pu 6d": 1, "the rest": 1}, "shares_within_0.3_eV_of_the_conduction_band_bottom_percent": {"Pu 5f": 89, "Se 4p": 8, "Pu 6d": 1, "the rest": 2}, "shares_of_the_highest_filled_state_percent": {"Pu 5f": 98, "Se 4p": 2}, "shares_of_the_lowest_empty_state_percent": {"Pu 5f": 93, "Se 4p": 3, "Pu 6d": 1, "the rest": 3}}, "structure": {"cell": {"a": 4.345, "b": 14.863, "c": 11.292}, "sites": [["Rb", "4c", 0, 0.2567, 0.25], ["Mg", "4c", 0, 0.5357, 0.25], ["Pu", "4a", 0, 0, 0], ["Se", "4c", 0, 0.9387, 0.25], ["Se", "8f", 0, 0.3751, 0.5594]], "relaxed_in": "r²SCAN+rVV10", "starting_structure": "a calculated one from the Alexandria database"}, "ground_state": {"method": "r²SCAN+rVV10", "program": "our DFT code", "energy_above_hull_meV_per_atom": 36, "magnetic_order": "antiferromagnetic"}, "notes_on_the_results": {"notes": ["Part of Pu 6d lies far down, among the s bands, which pull its lower mark down to −12.5 eV, and can pull its centre too, which comes out at −4.36 eV, so neither is given as a value.", "The highest energy at which Rb 4p holds most of the states is −10.92 eV, and the next band begins 6.15 eV above that.", "The remaining notes are on the crystal's structure and ground state.", "The ground state's moments on plutonium are the spins alone, without the orbital moments that spin–orbit coupling brings. The real moments on plutonium, and their order, may be quite different, or they may vanish.", "The ground state's band edges weren't searched for again with spin–orbit coupling, so its gap with that may be too wide."]}, "run_times": {"this_property": ["Our DFT code, r²SCAN+rVV10 single point with density of states (24 atoms, 4×4×4 k-mesh, 392-point k-mesh for the density of states, spin-polarised): 9.4 min on 16 vCPUs (Intel Xeon)."]}}